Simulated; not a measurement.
{"formula": "TiNiH3", "space_group": "Cmcm", "property": "electric field gradients and quadrupole couplings", "method": {"name": "r²SCAN", "program": "our DFT code", "known_error": "In our tests on 74 crystals, 83 quadrupole couplings of various elements lay typically 10% from the measured ones, and within 25% four times in five, though small ones can be far off."}, "notes": ["The gradients are for atoms at rest. Vzz is the tensor's principal value of largest size. A coupling is the size of eQVzz/h, for the isotope's tabulated quadrupole moment Q (Stone, IAEA, INDC(NDS)-0833, 2021). A site's number counts its element's sites in the structure's order.", "The gradient at Ni is less sure than the known error says. In our repeats of gradients over 0.3 × 10²¹ V/m² that passed our other checks, our DFT code's and VASP's sizes differed by over a quarter at 17 of 48 sites of Ni and 12 of 44 of Ir, against 4% of all others.", "Our tests had no ²H."], "caution": "Some of these results are doubtful; see the notes after them.", "structure": {"cell": {"a": 3.283, "b": 9.977, "c": 4.151}, "sites": [["Ti", "4c", 0, 0.1433, 0.25], ["Ni", "4c", 0, 0.4306, 0.25], ["H", "4c", 0, 0.9359, 0.25], ["H", "8f", 0, 0.3106, 0.5091]], "relaxed_in": "r²SCAN", "starting_structure": "a calculated one, made by putting other elements into a structure from the Materials Project or the Crystallography Open Database and relaxing it with the learned potential PET-OMat"}, "values": {"sites": {"Ti": {"Vzz_1e21_V_per_m2": 1.89, "asymmetry": 0.79, "Vzz_axis": "along c", "isotope": "49Ti", "quadrupole_coupling_size_MHz": 11.3, "highest_NQR_line_MHz": 2.25}, "Ni": {"Vzz_1e21_V_per_m2": 1.9, "asymmetry": 0.07, "isotope": "61Ni", "quadrupole_coupling_size_MHz": 7.44, "highest_NQR_line_MHz": 3.72}, "H1": {"Vzz_1e21_V_per_m2": 0.78, "asymmetry": 0.17, "isotope": "2H", "quadrupole_coupling_size_MHz": 0.054, "highest_NQR_line_MHz": 0.043}, "H2": {"Vzz_1e21_V_per_m2": 0.15, "asymmetry": 0.01, "isotope": "2H", "quadrupole_coupling_size_MHz": 0.01, "highest_NQR_line_MHz": 0.008}}}, "ground_state": {"method": "r²SCAN", "program": "our DFT code", "energy_above_hull_meV_per_atom": 0, "magnetic_order": "none"}, "notes_on_the_results": {"notes": ["At Ni, H1 and H2, a coarser mesh of k-points may change the gradient by up to a quarter, or by 0.04 × 10²¹ V/m² where it is small."]}, "run_times": {"this_property": ["Our DFT code, r²SCAN single point with electric field gradients, 2 runs (10 atoms): 17 s (3,000 k-points) and 20 s (5,616 k-points) on 16 vCPUs (Intel Xeon)."]}}